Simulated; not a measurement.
{"formula": "C5H5Br2N", "space_group": "Pca2_1", "property": "spin–orbit splittings at the band edges", "method": {"name": "r²SCAN with spin–orbit coupling", "program": "dft", "known_error": "In our tests on 11 semiconductors with no atom heavier than tellurium, r²SCAN's split-off energies were typically 5% under the measured ones (in Carrier and Wei, arXiv:cond-mat/0403409), while its gaps are usually too narrow, and its spin splittings have had only one test against measurement (Sakano et al., arXiv:1205.3005)."}, "notes": ["The bands, and so the gap, were made self-consistent with spin–orbit coupling, with no atom moved.", "The remaining notes are on the crystal's structure and ground state.", "In a crystal of molecules, the gap in r²SCAN+rVV10 was typically 35 to 45% narrower than by G₀W₀ in our tests."], "values": {"r²SCAN_gap_without_the_coupling_eV": 2.76, "r²SCAN_gap_with_the_coupling_eV": 2.68, "valence_top_at": "Γ", "conduction_bottom_at": "Γ", "valence_spin_splitting_meV": 6, "valence_spin_splitting_coefficient_α_eV_Å": "under 0.05", "conduction_spin_splitting_meV": 0, "conduction_spin_splitting_coefficient_α_eV_Å": "under 0.05"}, "structure": {"cell": {"a": 14.057, "b": 4.503, "c": 10.609}, "sites": [["C", "4a", 0.0689, 0.1369, 0], ["C", "4a", 0.1297, 0.9226, 0.0456], ["C", "4a", 0.1325, 0.0903, 0.7964], ["C", "4a", 0.194, 0.7927, 0.9626], ["C", "4a", 0.1965, 0.878, 0.8369], ["H", "4a", 0.019, 0.3653, 0.847], ["H", "4a", 0.0174, 0.254, 0.0571], ["H", "4a", 0.1256, 0.8604, 0.144], ["H", "4a", 0.2436, 0.6239, 0.9943], ["H", "4a", 0.2473, 0.7796, 0.7729], ["N", "4a", 0.0714, 0.2129, 0.8778], ["Br", "4a", 0.1006, 0.3593, 0.326], ["Br", "4a", 0.1256, 0.2163, 0.6275]], "relaxed_in": "r²SCAN+rVV10", "starting_structure": "a measured one from the Crystallography Open Database"}, "ground_state": {"method": "r²SCAN+rVV10", "program": "dft", "energy_above_hull_meV_per_atom": 233, "magnetic_order": "none"}, "notes_on_the_results": {"notes": ["Without the coupling, neither edge is a threefold level that lies clear of the other bands, so no split-off energy is given.", "Spins at the valence edge: the band's two branches lie 6.5 meV apart. The edge lies 0.075 Å⁻¹ from Γ, where time reversal makes them meet, and under 1 meV higher than the band there. Near Γ they have no splitting that is linear in k, or one with a coefficient under 0.05 eV Å. The fit gives about 0.044, which is too small to be resolved here.", "Spins at the conduction edge: the band's two branches lie within 1 meV of each other. Near Γ they have no splitting that is linear in k, or one with a coefficient under 0.05 eV Å. The fit gives about 0.006, which is too small to be resolved here."]}, "run_times": {"this_property": ["r²SCAN single point (52 atoms, 16 k-points): 41 s on 4 vCPUs (Intel Xeon).", "r²SCAN single point (52 atoms, 60 k-points): 11 s on 16 vCPUs (AMD EPYC).", "r²SCAN single point with band energies, 2 runs (52 atoms, 16 k-points): 14 s (bands at 4 k-points) and 16 s (bands at 45 k-points) on 16 vCPUs.", "r²SCAN+SOC single point with band energies (52 atoms, 16 k-points, with a search for the band edges over many further k-points): 90 s on 16 vCPUs (AMD EPYC).", "Together these used 38 vCPU-minutes."]}}